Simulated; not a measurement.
{"formula": "Cr4N", "space_group": "I4_1md", "property": "magnetocrystalline anisotropy and orbital moments", "method": {"name": "r²SCAN with spin–orbit coupling, in the projected form, by second variation, summed by tetrahedra, without the spins' canting", "program": "dft", "known_error": "On 20 ferromagnetic metals in our tests, given their measured structures and orders, it had the measured easy direction for 16 and the anisotropy constant within a factor of two for 10, but another order can reverse its sign. r²SCAN has no unique form for spins that can tilt. On 60 random magnets with small cells, in the DFT code but with smearing, older PAW data and coarser k-meshes, the spin–orbit part in its multicollinear form, which we trust less, differed from the projected form's by a median of 21%, and had the other sign for 6."}, "notes": ["The anisotropy is for 0 K, and includes the dipolar energy. We haven't tested the orbital moments against measurements.", "The remaining notes are on the crystal's structure and ground state.", "r²SCAN can give a metal moments that are too large, or that the real one lacks, and can choose the wrong order.", "r²SCAN's large moments on Cr made several metals' volumes over 5% too large in our tests.", "r²SCAN puts the magnetic metals Cr, Fe and Co too low in energy beside many of their compounds, so this crystal's energy above the hull may be too high."], "structure": {"cell": {"a": 6.504, "c": 5.725}, "sites": [["Cr", "8b", 0, 0.2047, 0], ["Cr", "8b", 0, 0.2219, 0.5002], ["N", "4a", 0, 0, 0.7519]], "relaxed_in": "r²SCAN", "starting_structure": "a calculated one from the Alexandria database"}, "values": {"anisotropy_constant_MJ_per_m3": 0.69, "anisotropy_energy_meV_per_magnetic_atom": 0.065, "easy_axis": "c", "direction_is_clear_of_the_k_point_error": true, "orbital_moments_μB": {"spins along c": {"Cr2": -0.011, "Cr1": -0.014}, "spins along a": {"Cr2": -0.013, "Cr1": -0.009}}}, "ground_state": {"method": "r²SCAN", "program": "dft", "energy_above_hull_meV_per_atom": 171, "magnetic_order": "antiferromagnetic"}, "notes_on_the_results": {"notes": ["In the calculated order, spins are opposed in all of the Cr1–Cr2 pairs at 2.66 Å and in all of the Cr2–Cr2 pairs at 2.72 Å. An element's sites are numbered as they come in the structure. The real crystal's pattern can be another.", "Spin–orbit coupling is added to the collinear state by second variation. In r²SCAN the spin moments within atomic spheres are Cr2 ±2.58, Cr1 ±1.98, N ±0.12 μB.", "The easy axis is c. Spins at right angles to it, along a, cost 0.065 meV per magnetic atom more, so K = 0.69 MJ/m³, to within about 0.02 from the k-points and how they are summed.", "In meV per magnetic atom, the energy along a less that along c is made of +0.0329 from spin–orbit coupling in second variation with smearing, +0.0006 from removing the smearing and +0.0316 from the dipolar fields between the atoms (without a sample's shape). Half the change in each element's spin–orbit energy is Cr +0.0323, N +0.0002. That splits what two elements cause together equally between them, and would add up to the first part if second order were exact.", "Orbital moments are means over a site's atoms, projected on orthogonalised (Löwdin) atomic orbitals, in second variation, and positive where parallel to the atom's spin.", "The dipolar part is summed over the spin density of the run without spin–orbit coupling. It leaves out each atom's field on itself, taking an atom to be all the points that lie nearest to it. With touching spheres as the atoms, it would be +0.0327 meV per magnetic atom, in place of +0.0316.", "In its projected form, r²SCAN sees the spin density only along the direction that is being tested, so a tilt of the spins away from that direction has no exchange field. Symmetry lets the spins cant when they lie along some of these directions. The projected form leaves out the energy of that canting, which can exceed the whole anisotropy, and reverse its sign.", "The finest k-mesh has 2,744 points. The directions' energies are summed on it by tetrahedra, which have no smearing but converge more slowly with the k-mesh. The density, the spin and orbital moments and the elements' shares have a Gaussian smearing of 0.1 eV. The PAW data and the cutoff, of 561 eV, are the defaults of the DFT code.", "The remaining notes are on the crystal's structure and ground state.", "The crystal's relaxation began in space group Fdd2 with 10 atoms in the primitive cell, and ended within 0.03 Å of the higher symmetry of space group I4_1md."]}, "run_times": {"this_property": ["r²SCAN single point (10 atoms, 7×7×7 k-mesh, spin-polarised): 44 s on 4 vCPUs (Intel Xeon).", "NumPy and SciPy, dipolar sum over the spin density: 5 s on 4 vCPUs (Intel Xeon).", "r²SCAN single point with force-theorem magnetic anisotropy, continued from the converged state (10 atoms, 7×7×7 k-mesh, 14×14×14 k-mesh for the non-self-consistent bands, spin-polarised): 6.2 min on 4 vCPUs (Intel Xeon).", "Together these used 28 vCPU-minutes."]}}